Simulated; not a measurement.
{"formula": "MgBi2", "space_group": "Cmcm", "property": "relaxed structure and formation energy", "method": {"name": "r²SCAN+rVV10", "program": "our DFT code", "known_error": "On layered crystals in our tests, it missed measured formation enthalpies by 0.08 eV per atom and volumes by 1.9% on average. Its competing phases and elements may have used any of our builds. Put on one zero, their energies agreed within 0.13 meV per atom in nine of ten, but about one magnetic run in fifty ended in another state."}, "notes": ["The values with spin–orbit coupling rest on a further run, with no atom moved. All the others leave it out. In our tests on six compounds, our DFT code and VASP differed by 0.01 eV per atom on average in the coupling's effect on the formation energy.", "The hull is built from a list of measured and predicted phases of these elements, in the same method. Most of those were relaxed by a learned potential and then loosely by DFT, which in a few left the potential's cell as it was.", "Without spin–orbit coupling, which lowers free atoms of Tl, Pb, Bi and Po, the cohesive energy is too high.", "The states at the Fermi level are averaged over about 0.1 eV.", "A label such as Bi1 counts that element's sites, in the structure's order.", "The formation energy is relative to hcp Mg and rhombohedral Bi.", "The relaxed crystal is itself among the listed phases, one from the Materials Project."], "caution": "Some of these results are doubtful; see the notes after them.", "structure": {"cell": {"a": 3.447, "b": 17.556, "c": 5.54}, "sites": [["Mg", "4c", 0, 0.0612, 0.25], ["Bi", "4c", 0, 0.4143, 0.25], ["Bi", "4c", 0, 0.7078, 0.25]], "relaxed_in": "r²SCAN+rVV10", "before_relaxation": {"source": "a calculated one from the Materials Project", "space_group": "Cmcm", "cell": {"a": 3.579, "b": 16.813, "c": 5.891}, "sites": [["Mg", "4c", 0, 0.1142, 0.25], ["Bi", "4c", 0, 0.455, 0.25], ["Bi", "4c", 0, 0.7677, 0.25]]}}, "values": {"formation_energy_eV_per_atom": -0.035, "energy_above_hull_meV_per_atom": 137, "cohesive_energy_eV_per_atom": 2.34, "band_gap_eV": 0.0, "states_at_fermi_level_per_eV_per_atom": 0.46, "unenhanced_sommerfeld_coefficient_mJ_per_K2_per_mol_of_atoms": 1.08, "density_g_per_cm3": 8.76, "volume_Å3_per_atom": 27.94, "magnetic_order": "none", "formation_energy_with_spin_orbit_eV_per_atom": -0.024, "band_gap_with_spin_orbit_eV": 0.0, "states_at_fermi_level_with_spin_orbit_per_eV_per_atom": 0.44, "dimensions_of_bonding": 2, "is_polar": false, "nearest_neighbours_Å": {"Mg–Bi": 3.1}, "neighbours": {"Mg": "8 Bi (4 at 3.10 and 4 at 3.29 Å) and 4 Mg (2 at 3.45 and 2 at 3.50 Å)", "Bi1": "6 Mg (2 at 3.10 and 4 at 3.29 Å) and 4 Bi (2 at 3.45 and 2 at 3.50 Å)", "Bi2": "2 Mg at 3.10 Å (68° apart) and 8 Bi (2 at 3.45, 2 at 3.50 and 4 at 3.58 Å)"}, "lowest_mixture_of_other_formulas": [{"formula": "Mg3Bi2", "space_group": "P-3m1", "share_of_atoms": 0.556, "formation_energy_eV_per_atom": -0.31, "structure_is_from": "the Materials Project"}, {"formula": "Bi", "share_of_atoms": 0.444}], "energy_above_that_mixture_meV_per_atom": 137}, "notes_on_the_results": {"notes": ["DFT reaches this structure both by itself and after a learned potential has taken the relaxation's first steps. No distortion of lower symmetry was looked for, except any that an order of spins or orbitals brings, so the crystal may be unstable against one.", "The crystal's relaxation moved far from the starting structure.", "The strongest bonds, judged by their lengths, form layers, and the shortest contact between those is Bi–Bi at 3.58 Å.", "Another structure of this formula, one from the Materials Project in space group C2/m, lies 26 meV per atom below the crystal. That structure has a formation energy of −0.062 eV per atom and 29.0 Å³ per atom, and is listed with 6 atoms in its primitive cell. On its own mesh of k-points, that structure's gap is zero in r²SCAN+rVV10.", "No moments survive from a start with parallel spins."]}, "run_times": {"relaxation_and_ground_state": ["The learned potential PET-MAD, first guess at the structure, which DFT may not use (6 atoms): 9 s on 4 vCPUs (AMD EPYC).", "Our DFT code, r²SCAN+rVV10 single point, 4 runs (6 atoms): from 7 s (240 k-points, light settings) to 14 s (240 k-points, spin-polarised, light settings) on 4 vCPUs (AMD EPYC), summing to 44 s.", "Our DFT code, r²SCAN+rVV10 relaxation, 2 runs (6 atoms): 11 s (288 k-points, 7 steps) and 18 s (560 k-points, 8 steps) on 16 vCPUs (AMD EPYC).", "Our DFT code, r²SCAN+rVV10 relaxation, 2 runs (6 atoms, 135 k-points): 11 s (4 steps) and 27 s (13 steps) on 4 vCPUs (AMD EPYC).", "Our DFT code, r²SCAN+rVV10 single point with band energies (6 atoms, 288 k-points, bands at 236 k-points): 7 s on 16 vCPUs (AMD EPYC).", "Our DFT code, r²SCAN+rVV10 single point with density of states (6 atoms, 120 k-points, 960-point k-mesh for the density of states): 8 s on 16 vCPUs (AMD EPYC).", "Our DFT code, r²SCAN+rVV10+SOC single point with density of states (6 atoms, 120 k-points, 960-point k-mesh for the density of states): 16 s on 16 vCPUs (AMD EPYC).", "Together these used 22 vCPU-minutes."]}}